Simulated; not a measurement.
{"formula": "FeV2Se4", "space_group": "Cm", "property": "refractive index and optical absorption", "method": {"name": "r²SCAN by independent particles, moved to HSE06's gap, without excitons, local fields, phonons or spin–orbit coupling", "program": "dft", "known_error": "We have no test on magnets, and in our tests on 54 other crystals with direct gaps over 1.2 eV, it missed the refractive index measured below the gap by 3% on average."}, "notes": ["HSE06 can open a false gap in a magnetic chalcogenide, pnictide or intermetallic compound of V, Cr, Fe, Co or Ni that is really a metal, or make a real gap far too wide: in one of our tests three times the measured one.", "The onsets share the error of HSE06's gap. In our tests on 44 magnetic insulators of 3d metals, HSE06 missed the measured gap, mostly an edge of absorption, by 0.7 eV on average, and was usually too wide.", "Coordinates of k are in the reciprocal axes of the conventional cell.", "The remaining notes are on the crystal's structure and ground state.", "r²SCAN's large moments can open a gap in a chalcogenide or pnictide of Fe, Co or Ni that is really a metal, as FeSe is, though a real gap may also be over twice as wide.", "r²SCAN can choose the wrong magnetic order, or give one to a crystal that really has none."], "caution": "Some of these results are doubtful; see the notes after them.", "values": {"refractive_index_at_long_wavelengths": 4.15, "electronic_permittivity": 17.3, "refractive_index_at_589_nm": 3.29, "refractive_index_at_589_nm_by_polarisation": {"at 54° from c": 3.15, "along b": 3.35, "at 28° from a": 3.36}, "birefringence_at_long_wavelengths": 0.429, "birefringence_at_589_nm": 0.209, "abbe_number": null, "onset_of_direct_absorption_at_1_per_μm_eV": 0.79, "onset_above_band_gap_eV": 0.27, "onset_of_direct_absorption_at_10_per_μm_eV": 0.94, "direct_absorption_at_589_nm_per_μm": 31, "efficiency_of_an_ideal_solar_cell_0.5_μm_thick_by_direct_absorption_percent": 12.8}, "structure": {"cell": {"a": 13.192, "b": 3.611, "c": 6.336, "beta": 116.96}, "sites": [["Fe", "2a", 0, 0, 0], ["V", "2a", 0.2584, 0, 0.3253], ["V", "2a", 0.516, 0, 0.6212], ["Se", "2a", 0.1473, 0, 0.8687], ["Se", "2a", 0.3701, 0, 0.7665], ["Se", "2a", 0.6212, 0, 0.3417], ["Se", "2a", 0.8952, 0, 0.3003]], "relaxed_in": "r²SCAN", "starting_structure": "a calculated one from the Materials Project"}, "ground_state": {"method": "r²SCAN", "program": "dft", "energy_above_hull_meV_per_atom": 25, "magnetic_order": "ferrimagnetic"}, "notes_on_the_results": {"notes": ["Every transition is moved up by 0.53 eV, which makes the least direct gap 0.79 eV, as in HSE06. The band gap in HSE06 is 0.52 eV, and without phonons nothing is absorbed between the two.", "The transition across r²SCAN's least direct gap, at a point near k = (0.28, 0, 0.16), is weak: its Kane energy 2|p|²/m is 0.32 eV, as a mean over polarisations. The first transition at that point whose mean Kane energy is 1 eV or more lies 1.54 eV higher.", "The polarisations' onsets lie close together: their spread, from where one reaches 1 per μm to where all do, is 0.08 eV.", "Up to 8 eV, the mean ε₂, smoothed, has peaks of 15 at 1.1 eV and 12 at 3.8 eV.", "Light of 589 nm lies above the direct gap, so the index there is the real part of a complex one, which we haven't tested and which can change fast with the wavelength. The mean index doesn't rise from 656 nm to 486, where it is 3.27 and 3.20, so it has no Abbe number.", "Sunlight (AM1.5G) offers 66.2 mA/cm² above the band gap of 0.52 eV, of which a film 500 nm thick on a mirror, with no reflection at its front, absorbs 54.4 by direct transitions. With only the radiative loss of a perfect absorber with that gap, a film's efficiency would be 12.8%. That is as uncertain as the absorption near the edge.", "The shift exceeds the gap that it corrects, so the strength of the absorption near the edge is uncertain. Where that absorption is strong, the index is uncertain too, even at long wavelengths. In a magnet one shift for all transitions is crude, and those within an ion's own shell, which colour many such crystals, are missing."]}, "run_times": {"this_property": ["HSE06 single point with band energies, 3 runs (7 atoms, 48 k-points, spin-polarised): from 48 s (bands at 14 k-points) to 58 s (bands at 15 k-points) on 16 vCPUs (AMD EPYC), summing to 2.7 min.", "PBEsol+U single point, 6 runs (7 atoms, 30 k-points, spin-polarised): 9 to 19 s each on 4 vCPUs (AMD EPYC), summing to 88 s.", "PBEsol+U search for the lowest filling of the orbitals (7 atoms, 30 k-points, spin-polarised, light settings): 35 s on 4 vCPUs (AMD EPYC).", "HSE06 single point with band energies (7 atoms, 48 k-points, bands at 10 k-points, spin-polarised): 14 min on 16 vCPUs (AMD EPYC).", "r²SCAN single point with independent-particle optics, 2 runs (7 atoms, 432 k-points, spin-polarised): 82 s (1 k-point for the optics, 25 empty bands) and 8.0 min (42 empty bands) on 16 vCPUs (AMD EPYC).", "Together these used 7.0 vCPU-hours."]}}